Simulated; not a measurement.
{"title": "On amorphous ZrF₄, one Zr atom takes 1 C₂H₅ in exchange for the surface's halide", "sort": "ligand exchange", "process": "A model of a step in thermal atomic layer etching. Materials and reagents are varied systematically, so this pair needn't be a known or workable etch.", "surface": "amorphous ZrF₄. The reacting atom is one of the top Zr atoms, chosen for its low coordination. It starts with 6 F as neighbours, of which 1 F is terminal.", "notation": "Each energy is that of its equation's right side less the left, so it's negative where energy is released. What isn't in square brackets is a gas.", "series": [{"series": "On fluorides and fluorinated surfaces, a metal atom takes 1 C₂H₅ in exchange for the surface's halide", "what_changes": "the surface", "here": "amorphous ZrF₄"}, {"series": "On surfaces of ZrF₄, a metal atom takes 1 C₂H₅ in exchange for the surface's halide", "what_changes": "the face or the site", "here": "amorphous ZrF₄"}, {"series": "On amorphous ZrF₄, one Zr atom takes 1 of an anionic ligand in exchange for the surface's halide", "what_changes": "the ligand", "here": "C₂H₅"}, {"series": "On amorphous ZrF₄, one Zr atom takes one C₂H₅ after another", "what_changes": "their number", "here": 1}], "method": {"slab": "The slab is the lowest of 16 melts that were quenched within about 25 ps by the learned potential PET-MAD with D3(BJ). Both its sides were relaxed in r²SCAN+rVV10 before its lowest atoms were held. For this record DFT relaxed all but the 29 held atoms of the slab's 105 (Zr₂₁F₈₄), in a periodic cell of 11.80 by 11.80 Å at 90° (1.39 nm²) that is 32.5 Å high.", "dft": "Plane-wave PAW DFT in our DFT code, with a cutoff of 570 eV (around which the plane waves fade out), the Γ point alone, Gaussian smearing of 0.02 eV and a dipole correction. Each gas is one molecule in a box, at the same cutoff. Structures were converged on r²SCAN+rVV10's own forces, to 0.03 eV/Å unless a doubt says otherwise, by our optimiser, in which a learned potential only chooses the next point. Each energy is then a single point with a search for lower electronic states, magnetic ones included. The values in HSE06-D3(BJ), rev-vdW-DF2, RPBE and ωB97M-V are such single points on r²SCAN+rVV10's structures, and not those methods' own minima or saddles. RPBE has no dispersion term, so can put a state that dispersion binds, as it does a large adsorbed molecule, far too high.", "search": "Each changed surface was searched with the potential PET-MAD-S 1.6, learned from r²SCAN without spin, with D3(BJ) added, in 144 to 480 relaxations from random starts, short hot dynamics, ligands placed anew and hops of anions. Only forms in which every ligand is whole and bonded to the reacting atom, and no other metal atom has moved by over 1.6 Å, were counted. Those counts include a deeper search, from new starts and with more moves of anions, for the surface without its Zr atom and 4 F. Molecules' shapes and spins were searched with the learned potential OrbMol-v2. DFT relaxed the lowest one or few of each, and its own lowest is given. A lower form may exist."}, "known_errors": ["This sort missed our check against the temperatures at which chlorosilanes and TiCl₄ begin to etch fluoride powders, which tests only an order. Over 17 cases, the energy of an atom's whole removal from one flat face in r²SCAN+rVV10 put 28 of 38 like pairs (74%) in the measured order, where the mark was 75% and chance gives 50%. Those cases rest on seven slabs, and no other ligand or sort of surface was tested.", "Those repeats were made without any deeper search. On halides, slabs with 1.5 to 2.1 times the atoms changed 12 cases' energies by 0.076 eV on average (2.1% of their mean size), and by at most 0.22. VASP, on the same structures and where it found the same total moments, changed 26 cases' energies by 0.035 eV on average (1.3% of their mean size), and by at most 0.18. A finer k-mesh changed 24 cases' energies by 0.007 eV on average (0.2% of their mean size), and by at most 0.08.", "With two or more ligands on the atom, one search alone can miss a far lower form. ", "Molecules and crystals passed our check of the changes between like cases, against measured or tabulated enthalpies, which include the vibrations that these energies lack. r²SCAN+rVV10's mean errors, with their shares of the enthalpies' mean size, were 0.17 eV (5%) for 19 sublimations of halides, 0.10 eV (9%) for 13 gaseous dimers and adducts, 0.31 eV (33%) for 9 gas reactions that each exchange two to four F for Cl (half of it from InF₃ alone) and 0.33 eV (35%) for 4 reactions that form gaseous acetylacetonates. In the first two groups its values mostly lie above the enthalpies. On r²SCAN+rVV10's structures the four shares were 4, 8, 50 and 52% in HSE06-D3(BJ); 11, 10, 39 and 46% in rev-vdW-DF2; 43, 42, 41 and 53% in RPBE; 4, 5, 35 and 24% in ωB97M-V.", "Energies are electronic ones, extrapolated to no smearing, with no zero-point, thermal or entropy terms and no spin–orbit coupling. They hold for this slab and coverage, and the slab's size wasn't varied for this case.", "These are differences between minima. No barrier was calculated, nor any decomposition of the ligands, and each gas is the one written molecule, though some would condense or form larger ones."], "doubts": ["An amorphous surface has many unlike sites, and this is one site of one small model."], "values": [{"quantity": "energy to take up the last ligand from its acid", "definition": "[the starting surface] + C₂H₆ → [the surface with 1 C₂H₅ on its Zr atom and 1 F fewer] + HF", "eV": {"r²SCAN+rVV10": 2.32, "HSE06-D3(BJ)": 2.11, "rev-vdW-DF2": 2.24, "RPBE": 2.38, "ωB97M-V": 2.34}, "agreement": "The 4 methods with dispersion agree on the sign, and span 0.23 eV, or 10% of r²SCAN+rVV10's value. RPBE, without dispersion, has the same sign as r²SCAN+rVV10."}, {"quantity": "energy for the atom to leave with its ligands", "definition": "[the surface with 1 C₂H₅ on its Zr atom and 1 F fewer] → [the surface without its Zr atom and 4 F] + ZrF₃(C₂H₅)", "eV": {"r²SCAN+rVV10": 3.08, "HSE06-D3(BJ)": 2.95, "rev-vdW-DF2": 2.53, "ωB97M-V": 3.05}}, {"quantity": "energy for the atom to leave as its plain halide", "definition": "[the starting surface] → [the surface without its Zr atom and 4 F] + ZrF₄", "eV": {"r²SCAN+rVV10": 2.97, "HSE06-D3(BJ)": 2.73, "rev-vdW-DF2": 2.39, "ωB97M-V": 2.97}}, {"quantity": "energy of the whole removal from this site", "definition": "[the starting surface] + C₂H₆ → [the surface without its Zr atom and 4 F] + ZrF₃(C₂H₅) + HF", "eV": {"r²SCAN+rVV10": 5.41, "HSE06-D3(BJ)": 5.06, "rev-vdW-DF2": 4.77, "ωB97M-V": 5.38}}, {"quantity": "energy to take up the last ligand from another reagent", "definition": "[the starting surface] + Zn(C₂H₅)₂ → [the surface with 1 C₂H₅ on its Zr atom and 1 F fewer] + ZnF(C₂H₅)", "eV": {"r²SCAN+rVV10": 1.01, "HSE06-D3(BJ)": 0.89, "rev-vdW-DF2": 0.97, "RPBE": 1.1, "ωB97M-V": 1.08}, "agreement": "The 4 methods with dispersion agree on the sign, and span 0.19 eV, or 19% of r²SCAN+rVV10's value. RPBE, without dispersion, has the same sign as r²SCAN+rVV10."}, {"quantity": "energy of the whole removal from this site by that reagent", "definition": "[the starting surface] + Zn(C₂H₅)₂ → [the surface without its Zr atom and 4 F] + ZrF₃(C₂H₅) + ZnF(C₂H₅)", "eV": {"r²SCAN+rVV10": 4.09, "HSE06-D3(BJ)": 3.84, "rev-vdW-DF2": 3.51, "ωB97M-V": 4.12}}], "notes": ["In the search for the surface with 1 C₂H₅ on its Zr atom and 1 F fewer, the learned potential met a form 0.92 eV below its own lowest, in which a ligand broke up or bonded to another atom than a metal's, and which DFT didn't calculate. That potential is unreliable where electrons pass to such a metal: it put a hydride on ZrF₄ 2.2 eV lower with its H moved to an F, which in r²SCAN+rVV10 is 2.7 eV higher."], "states": {"about": "All of these are r²SCAN+rVV10's, unless a key names another method. An atom's number is its place in the cell, and a bonded neighbour is any atom within about 1.3 times the sum of the covalent radii. A slab's gap and edges are those of the whole thin slab at its k-points, surface states and underside included, so they aren't the material's own. Where a molecule has no bound empty level, its LUMO is a state of its box. The dipole is the whole cell's, and is positive where its positive end is on top. Numbers differ from state to state. Positions are those of the reacting atom, its ligands and their bonded neighbours, or of the atoms around a vacancy, with the vacuum along +z.", "each": [{"state": "the starting surface", "formula": "Zr₂₁F₈₄", "bonded_neighbours_Å": {"Zr91": "F26 1.87, F61 2.02, F31 2.03, F56 2.04, F35 2.05, F71 2.12"}, "bonds_that_tie_it_to_the_surface_Å": {"Zr91": [2.02, 2.03, 2.04, 2.05, 2.12]}, "bader_charges_e": {"Zr91": 2.89}, "gap_eV": {"r²SCAN+rVV10": 5.57, "HSE06-D3(BJ)": 7.06}, "band_edges_from_the_vacuum_eV": {"r²SCAN+rVV10": {"highest_filled": -10.66, "lowest_empty": -5.09}, "HSE06-D3(BJ)": {"highest_filled": -11.84, "lowest_empty": -4.78}}, "dipole_e_Å": -0.31, "positions_Å": "F26 0.28 5.49 17.56; F31 -1.58 5.10 15.17; F35 2.39 5.20 15.39; F56 0.40 7.38 15.39; F61 0.55 3.36 15.47; F71 0.56 5.50 13.59; Zr91 0.37 5.36 15.69"}, {"state": "the surface with 1 C₂H₅ on its Zr atom and 1 F fewer", "formula": "Zr₂₁C₂H₅F₈₃", "other_starts_relaxed_by_dft_lie_higher_by_eV": [0.15, 0.2, 0.21], "bonded_neighbours_Å": {"Zr90": "F60 1.91, F30 2.14, F70 2.15, F34 2.17, F55 2.25, F26 2.40, C105 2.19, C106 2.62, H111 2.22"}, "bonds_that_tie_it_to_the_surface_Å": {"Zr90": [2.14, 2.15, 2.17, 2.25, 2.4]}, "ligands'_bonds_to_metal_atoms_Å": ["C₂H₅: C105–Zr90 2.19, C106–Zr90 2.62"], "rise_from_its_starting_place_Å": -0.01, "bader_charges_e": {"Zr90": 2.62, "C105": -0.35, "sum over the ligands": -0.33}, "gap_eV": {"r²SCAN+rVV10": 1.93, "HSE06-D3(BJ)": 2.86}, "band_edges_from_the_vacuum_eV": {"r²SCAN+rVV10": {"highest_filled": -6.72, "lowest_empty": -4.79}, "HSE06-D3(BJ)": {"highest_filled": -7.35, "lowest_empty": -4.49}}, "dipole_e_Å": -0.09, "positions_Å": "F26 0.65 3.24 14.33; F30 -1.54 4.78 15.03; F34 2.58 5.33 15.27; F55 0.57 7.42 15.26; F60 0.84 3.74 16.84; F70 0.52 5.63 13.58; Zr90 0.45 5.21 15.69; C105 -0.63 6.12 17.35; C106 0.70 6.49 17.95; H107 -1.19 5.38 17.93; H108 -1.26 6.97 17.10; H109 0.92 5.96 18.88; H110 0.83 7.57 18.08; H111 1.59 6.22 17.31"}, {"state": "C₂H₆", "formula": "C₂H₆", "bonded_neighbours_Å": {"H1": "C2 1.09"}, "bader_charges_e": {"H1": -0.02, "C2": 0.06}}, {"state": "HF", "formula": "HF", "bonded_neighbours_Å": {"H1": "F2 0.92"}, "bader_charges_e": {"H1": 0.72, "F2": -0.72}}, {"state": "the surface without its Zr atom and 4 F", "formula": "Zr₂₀F₈₀", "other_starts_relaxed_by_dft_lie_higher_by_eV": [0.04, 0.15, 0.18, 0.2], "bonded_neighbours_Å": {"F26": "Zr81 1.88", "F67": "Zr86 2.07, Zr82 2.27", "Zr81": "F26 1.88, F5 2.03, F22 2.06, F23 2.13, F55 2.13, F24 2.14, F15 2.39", "Zr82": "8 F at 1.87 to 2.27", "Zr86": "8 F at 2.04 to 2.71", "F34": "Zr90 1.88", "Zr100": "F20 1.88, F30 1.91, F47 2.07, F39 2.08, F45 2.10, F68 2.21", "Zr91": "F40 1.86, F33 2.06, F15 2.08, F19 2.12, F18 2.14, F1 2.26, F58 2.27"}, "gap_eV": {"r²SCAN+rVV10": 5.75, "HSE06-D3(BJ)": 7.24}, "dipole_e_Å": -0.05, "positions_Å": "F26 10.08 4.78 15.34; F34 16.35 15.96 15.55; F67 12.20 6.80 13.77; Zr81 9.21 3.91 13.92; Zr82 11.97 9.03 14.14; Zr86 11.76 6.28 11.81; Zr91 7.92 8.02 14.15; Zr100 13.15 12.91 14.83"}, {"state": "ZrF₃(C₂H₅)", "formula": "ZrC₂H₅F₃", "bonded_neighbours_Å": {"Zr1": "F4 1.90, F3 1.91, F2 1.91, C5 2.20"}, "bader_charges_e": {"Zr1": 2.58, "F2": -0.7, "F3": -0.7, "F4": -0.7, "C5": -0.46}, "homo_lumo_gap_eV": {"r²SCAN+rVV10": 4.71, "HSE06-D3(BJ)": 5.72}, "positions_Å": "Zr1 10.02 7.77 8.20; F2 10.45 9.50 8.87; F3 10.15 7.63 6.30; F4 10.96 6.38 9.10; C5 7.87 7.53 8.62; C6 7.15 8.66 7.88; H7 7.69 7.58 9.70; H8 7.52 6.54 8.29; H9 7.32 8.60 6.80; H10 7.49 9.64 8.21; H11 6.07 8.63 8.03"}, {"state": "ZrF₄", "formula": "ZrF₄", "bonded_neighbours_Å": {"Zr1": "F5 1.90, F3 1.90, F2 1.90, F4 1.90"}, "bader_charges_e": {"Zr1": 2.75, "F5": -0.69}}, {"state": "Zn(C₂H₅)₂", "formula": "ZnC₄H₁₀", "bonded_neighbours_Å": {"Zn1": "C2 1.93, C9 1.93"}, "bader_charges_e": {"Zn1": 0.78, "C9": -0.31}}, {"state": "ZnF(C₂H₅)", "formula": "ZnC₂H₅F", "bonded_neighbours_Å": {"Zn1": "F2 1.74, C3 1.90"}, "bader_charges_e": {"Zn1": 0.99, "F2": -0.72, "C3": -0.27}}]}, "run_times": ["r²SCAN+rVV10 relaxation in our DFT code, with the learned potential PET-MAD choosing the steps, 15 runs (100 to 111 atoms): 66 to 453 s each on 16 vCPUs (AMD EPYC, Intel Xeon).", "r²SCAN+rVV10 single point in our DFT code, with a search for lower electronic states, 15 runs (100 to 111 atoms): 83 to 688 s each on 16 vCPUs (AMD EPYC, AMD EPYC 9755, Intel Xeon).", "search for low forms with the learned potential PET-MAD and D3(BJ), 6 runs (100 to 111 atoms): 1,545 to 4,433 s each on 16 vCPUs (AMD EPYC, Intel Xeon).", "rev-vdW-DF2 single point in our DFT code, with a search for lower electronic states, 4 runs (100 to 111 atoms): 84 to 182 s each on 16 vCPUs (AMD EPYC, Intel Xeon).", "RPBE single point in our DFT code, with a search for lower electronic states, 4 runs (100 to 111 atoms): 38 to 164 s each on 16 vCPUs (AMD EPYC, Intel Xeon).", "HSE06-D3(BJ) single point in our DFT code, with a search for lower electronic states, 3 runs (100 to 105 atoms): 17 s each on one H100.", "ωB97M-V single point in our DFT code, with a search for lower electronic states, 3 runs (100 to 105 atoms): 43 to 83 s each on one H100.", "HSE06-D3(BJ) single point in our DFT code, with a search for lower electronic states (111 atoms): 874 s on 16 vCPUs (Intel Xeon).", "ωB97M-V single point in our DFT code, with a search for lower electronic states (111 atoms): 3,053 s on 16 vCPUs (Intel Xeon 6975P-C).", "search for a molecule's low forms with the learned potential OrbMol-v2, 6 runs (2 to 15 atoms): 11 to 43 s each on 8 vCPUs (AMD EPYC, Intel Xeon).", "r²SCAN+rVV10 relaxation of a molecule in our DFT code, with the learned potential OrbMol-v2 choosing the steps, 6 runs (2 to 15 atoms): 12 to 21 s each on 16 vCPUs (AMD EPYC).", "r²SCAN+rVV10 single point of a molecule in our DFT code, with a search for lower electronic states, 6 runs (2 to 15 atoms): 32 to 54 s each on 8 vCPUs (AMD EPYC).", "rev-vdW-DF2 single point of a molecule in our DFT code, with a search for lower electronic states, 6 runs (2 to 15 atoms): 18 to 36 s each on 8 vCPUs (AMD EPYC).", "RPBE single point of a molecule in our DFT code, with a search for lower electronic states, 6 runs (2 to 15 atoms): 9 to 18 s each on 8 vCPUs (AMD EPYC).", "HSE06-D3(BJ) single point of a molecule in our DFT code, with a search for lower electronic states, 2 runs (2 to 8 atoms): 19 to 24 s each on 8 vCPUs (AMD EPYC).", "ωB97M-V single point of a molecule in our DFT code, with a search for lower electronic states, 2 runs (2 to 8 atoms): 65 to 66 s each on 8 vCPUs (AMD EPYC).", "HSE06-D3(BJ) single point of a molecule in our DFT code, with a search for lower electronic states, 4 runs (5 to 15 atoms): 10 to 13 s each on one H200.", "ωB97M-V single point of a molecule in our DFT code, with a search for lower electronic states, 4 runs (5 to 15 atoms): 14 to 20 s each on one H200."]}